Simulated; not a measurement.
{"formula": "Sr2LaBiO6", "space_group": "P2_1/c", "property": "lattice thermal conductivity", "of": {"temperature_K": 300}, "method": {"name": "the phonons' Boltzmann equation with three-phonon, four-phonon and isotope scattering, and wave-like tunnelling between branches, on forces from r²SCAN", "program": "The DFT code, phono3py 4.13 and FourPhonon 1.3, with our own scripts for the force constants", "known_error": "In our test of r²SCAN near 300 K on 7 crystals with such strongly damped phonons, it was typically a factor of 1.4 from the measured value, and mostly too low."}, "notes": ["The crystal is taken as perfectly ordered, and any mixing of its elements on one kind of site, as in a solid solution, would usually lower the conductivity, and greatly if their masses differ widely.", "The conductivity is a mean over directions, for the perfect lattice as it is at 0 K, whether or not that survives to this temperature.", "The force constants were fitted to the forces in 70 randomly displaced supercells, with Born charges found by perturbation theory with r²SCAN.", "The strongest bonds set the cubic forces' share, which says little of a loosely held atom.", "The carriers' medians are weighted by the heat that each mode carries, and that of the free path needn't be the product of the other two. These medians follow whichever modes still carry the heat, so more scattering can raise them.", "Branches are counted from the lowest at each wavevector.", "The phonons' mesh has 315 wavevectors, and a listed mode's share of the heat is that of all its equivalent wavevectors together. The modes nearest Γ also stand for the longer waves that the mesh misses, so their shares, and those of the lowest frequencies, depend on the mesh. The four-phonon rates are sampled at random, so the lifetime and share of a mode that is scattered mostly that way can be far off.", "Tunnelling between branches is in the conductivity, and is left out of the shares of the heat and of the medians.", "An element's sites are numbered in the order in which the structure lists them.", "Wavevectors q are in the reciprocal axes of the conventional cell.", "The vibrations are calculated without spin–orbit coupling, which can shift them with such heavy atoms.", "The remaining notes are on the crystal's structure and ground state.", "The gap in r²SCAN is typically 20 to 30% too narrow, by our tests."], "caution": "Some of these results are doubtful; see the notes after them.", "values": {"conductivity_W_per_m_K": 2.0, "conductivity_by_axis_W_per_m_K": {"a": 2.0, "b": 1.9, "c": 1.9}, "principal_conductivities_W_per_m_K": [1.9, 1.9, 2.1], "isotopically_pure_conductivity_W_per_m_K": 2.0, "conductivity_in_100_nm_grains_W_per_m_K": 1.6, "conductivity_by_axis_within_one_100_nm_grain_W_per_m_K": {"a": 1.6, "b": 1.6, "c": 1.5}, "frequency_below_which_heat_is_carried_in_100_nm_grains_cm-1": {"50%": 55, "90%": 185}, "percent_of_heat_by_the_lowest_three_branches_in_100_nm_grains": 61, "lattice_thermal_diffusivity_mm2_per_s": 0.9, "isochoric_heat_capacity_MJ_per_m3_K": 2.22, "heat_carriers": {"median_free_path_nm": 26, "median_speed_km_per_s": 2.6, "median_lifetime_ps": 6.9, "percent_of_heat_capacity_that_carries_half_the_heat": 0.4}, "frequency_below_which_heat_is_carried_cm-1": {"50%": 44, "90%": 154}, "percent_of_heat_by_frequency_cm-1": {"0 to 50": 54, "50 to 100": 26, "100 to 150": 9, "150 to 200": 3, "200 to 250": 2, "250 to 300": 1, "over 300": 4}, "percent_of_heat_by_branch": {"1": 21, "2": 22, "3": 27, "4": 3, "5": 1, "6": 2, "7 to 60": 24}, "modes_that_carry_the_most_heat": [{"branch": 3, "at": "q = (0, 0, 1/5)", "equivalent_wavevectors": 2, "frequency_cm-1": 42, "speed_km_per_s": 5.2, "lifetime_ps": 18, "percent_of_heat": 4.6}, {"branch": 3, "at": "q = (1/9, 0, 0)", "equivalent_wavevectors": 2, "frequency_cm-1": 38, "speed_km_per_s": 4.9, "lifetime_ps": 19, "percent_of_heat": 4.1}, {"branch": 3, "at": "q = (0, 1/7, 0)", "equivalent_wavevectors": 2, "frequency_cm-1": 42, "speed_km_per_s": 5.3, "lifetime_ps": 12, "percent_of_heat": 3.5}, {"branch": 3, "at": "q = (1/9, 0, −1/5)", "equivalent_wavevectors": 2, "frequency_cm-1": 37, "speed_km_per_s": 5.1, "lifetime_ps": 15, "percent_of_heat": 3.5}, {"branch": 3, "at": "q = (1/9, 1/7, −1/5)", "equivalent_wavevectors": 4, "frequency_cm-1": 55, "speed_km_per_s": 4.9, "lifetime_ps": 7.3, "percent_of_heat": 2.9}, {"branch": 3, "at": "q = (0, 1/7, 1/5)", "equivalent_wavevectors": 4, "frequency_cm-1": 57, "speed_km_per_s": 4.9, "lifetime_ps": 7.0, "percent_of_heat": 2.8}, {"branch": 1, "at": "q = (1/9, 0, 0)", "equivalent_wavevectors": 2, "frequency_cm-1": 21, "speed_km_per_s": 2.8, "lifetime_ps": 35, "percent_of_heat": 2.5}, {"branch": 1, "at": "q = (0, 1/7, 0)", "equivalent_wavevectors": 2, "frequency_cm-1": 21, "speed_km_per_s": 2.7, "lifetime_ps": 32, "percent_of_heat": 2.5}], "heat_capacity_weighted_anharmonic_linewidth_percent_of_frequency": 4.3, "cubic_forces_at_classical_thermal_displacements_percent_of_harmonic": 17, "four_phonon_percent_of_heat_carrying_phonons_scattering": 16, "tunnelling_percent_of_conductivity": 22}, "structure": {"cell": {"a": 5.986, "b": 6.184, "c": 10.441, "beta": 124.68}, "sites": [["Sr", "4e", 0.2628, 0.0493, 0.7484], ["La", "2a", 0, 0, 0], ["Bi", "2d", 0.5, 0, 0.5], ["O", "4e", 0.1603, 0.0468, 0.2675], ["O", "4e", 0.2681, 0.6883, 0.0521], ["O", "4e", 0.3797, 0.2186, 0.0624]], "relaxed_in": "r²SCAN", "starting_structure": "a calculated one from the Materials Project"}, "ground_state": {"method": "r²SCAN", "program": "dft", "energy_above_hull_meV_per_atom": 0, "magnetic_order": "none"}, "notes_on_the_results": {"notes": ["The direction of the lowest principal value lies 25° from c.", "The conductivity would be 17% higher without four-phonon scattering, and unchanged in the relaxation-time approximation.", "Our own correction for the longest sound waves, which phono3py's mesh samples poorly, gives 15% of the conductivity.", "The grains' walls are taken to scatter every phonon. The conductivity in grains includes 0.44 W/(m K) of tunnelling, which was calculated again with the walls' scattering added to the modes' widths. The values by axis within one grain include tunnelling.", "Tunnelling isn't calculated again for the mean values without four-phonon scattering and with one isotope of each element, but is held at 0.44 W/(m K).", "By the fitted force constants, the lowest optical mode at Γ is 70 cm⁻¹, with 39% of its kinetic energy on Bi, 24% on Sr, 20% on O (10% on O2) and 17% on La; and the lowest mode of the waves that double the cell, at q = (1/2, 0, 0), is 35 cm⁻¹, with 38% of its kinetic energy on Sr, 37% on La and 25% on O (11% on O1). Under 40 cm⁻¹ the fit can be off by tens of cm⁻¹, and can hide a weak instability. A mode can be low because its atoms are heavy, so these shares needn't show which atom is held most loosely.", "At 300 K its phonons are strongly damped. Heat then also shifts their frequencies, which is left out, and can change the value by a third or more.", "A separate calculation of its harmonic spectrum, by frozen waves, found no imaginary mode at its own wavevectors.", "The remaining notes are on the crystal's structure and ground state.", "Learned potentials relaxed some other structures of this formula and put them higher, and DFT didn't calculate them, so one may still be lower."]}, "run_times": {"this_property": ["Drawing of randomly displaced supercells: 2 s on 4 vCPUs (AMD EPYC).", "r²SCAN single point, 26 runs: from 11 s (80 atoms, 2 k-points) to 88 s (60 atoms, 4 k-points) on 4 vCPUs, summing to 13 min.", "r²SCAN single point, 48 runs: from 7 s (100 atoms, 2 k-points) to 30 s (100 atoms, 6 k-points) on 16 vCPUs, summing to 13 min.", "r²SCAN DFPT permittivity and Born charges with their ground state (20 atoms, 60 k-points, further k-points of its own for the field's response): 68 s on 4 vCPUs (Intel Xeon 6975P-C).", "phono3py and FourPhonon, phonon Boltzmann transport with three-phonon scattering and randomly sampled four-phonon processes, after a fit of force constants to given forces (20 atoms, 315 three-phonon q-points): 5.3 min on 16 vCPUs (AMD EPYC).", "Together these used 5.9 vCPU-hours."]}}